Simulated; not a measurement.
{"material": "amorphous SiO₂/largely crystalline HfO₂ with an oxide layer of 50% Gd and 50% Sm, at 3.6×10¹⁴ cations/cm²", "family": "thinner and thicker dipole layers between amorphous silica and largely crystalline hafnia", "design": {"dopant": "Sm", "codopant": "Gd", "share": 50, "cations": 4}, "added_cations_1e14_per_cm2": {"Gd": 1.81, "Sm": 1.81}, "method": "Learned potentials made this structure. NEP89 quenched the two films, and PET-MAD relaxed them, and then, with every mass set to 25 u, melted the middle of the stack at 5000 K, held it at 3200 K for 4.5 ps, cooled it to 1400 K in 9 ps and then to 100 K, and relaxed it. r²SCAN in VASP at 420 eV (PAW, Γ point, dipole correction) then relaxed it for up to 12 steps, towards 0.12 eV/Å. Atoms tagged 0 stayed where the potentials put them, and those tagged 2 moved as one body. A threshold shift is the vacuum step of a blank, which is the same stack with a layer of HfO₂, less this stack's. The learned potential is poor for open 4f shells, so it melted Y in place of Gd, and only the DFT relaxation tells the two apart. There Gd is trivalent, with its 4f electrons held in the core, so their levels are left out of the gap. The learned potential is poor for open 4f shells, so it melted Y in place of Sm, and only the DFT relaxation tells the two apart. There Sm is trivalent, with its 4f electrons held in the core, so their levels are left out of the gap. Our DFT code has no PAW file of Eu, Gd or Yb with 4f in the core, so VASP calculated these cells. The undoped ones are our DFT code's. The blank's layer has as many cations as this one. What HSE06 adds to the blank is taken from a blank with eight. No cell was tested for whether bonds still join the silica to the hafnia.", "check_against_measurements": "At this dose the method failed its check. With La, Al and Y, mean shifts from the blank were 0.165 V off, where predicting no shift gives 0.166, though the three came out in the measured order. From the stack with no layer, which wasn't the check's zero, they were 0.05 V off. The measured values were interpolated or scaled from other doses, and the other elements and quantities are unchecked at this one. Measured with Gd alone, in other stacks: about −0.35 V from a cap of unknown dose, though +0.11 V without the gate's silicon overlayer (Caraveo-Frescas et al., Applied Physics Letters, 2012). No measured shift was compared for Sm.", "limits": "There is no silicon channel, gate metal or fixed charge, and the layer was put at the interface by hand. The potentials have no explicit long-range electrostatics. PET-MAD's energies favour large dipoles more than r²SCAN's do, so it probably exaggerates differences between layers. The slab's free faces can set its gap. The melt's height is fixed by an assumed volume for each oxide, which the added thickness mostly repeats.", "note": "This is one small glass. Its step scatters from glass to glass by 0.6 to 1.2 V, depending on the layer, so only the mean of many is a prediction. A state's shares are of its weight inside VASP's PAW spheres, and another division would give other shares.", "caution": "Some of these results are doubtful; see the notes after them.", "zero_of_the_shifts": "The blank only adds HfO₂ to HfO₂, which should shift nothing, yet its vacuum step lies 0.21 ± 0.05 V from that of the stack with no layer, for an unknown cause. So the zero of these shifts is unsure by about that much, and those from the blank were mostly more negative than the measured ones.", "threshold_shift_of_all_cells_V": {"mean": -0.301, "standard_error": 0.076, "cells": 128, "mean_from_the_stack_with_no_layer": -0.088}, "r2SCAN": {"vacuum_step_hafnia_less_silica_eV": -0.656, "slab_gap_eV": 4.016, "highest_filled_state_shares": {"Si": 0.0, "O": 0.93, "Hf": 0.06, "Gd": 0.0, "Sm": 0.01}, "lowest_empty_state_shares": {"Si": 0.0, "O": 0.16, "Hf": 0.83, "Gd": 0.0, "Sm": 0.0}, "threshold_shift_V": 0.054, "largest_force_left_eV_per_angstrom": 0.503, "dopants": {"Gd": {"effective_coordination_number": 4.74, "oxygen_bond_angstrom": 2.276, "share_of_its_oxygens_on_Si": 0.3, "share_of_its_oxygens_on_Hf": 0.8}, "Sm": {"effective_coordination_number": 5.08, "oxygen_bond_angstrom": 2.267, "share_of_its_oxygens_on_Si": 0.27, "share_of_its_oxygens_on_Hf": 0.82}}, "Si_O_Si_bridges": 46, "oxygens_on_one_Si": 4, "O_O_bonds": 0}, "structure_from_the_learned_potentials": {"cell_angstrom": [10.5, 10.5, 28.0], "elements": "Si Si O O O O O Si O O Si O O O Si O O O Si O O Si Si O O O O Si O O O O Si O Si O Si O Si O O O O O Si O Si Si Si O O Si Si O O O O O O Si O O O O O Si O Si Si O Si O O O O Hf O Hf Hf Hf O O O O O O Hf Hf Hf O O O Hf Hf Hf O O O O O Hf O O O O Hf Hf O O Hf O Hf O O O Hf Hf O O O Hf Hf O O Hf O Hf Hf O Hf O Hf O O O O O O O O O O O O Gd O O Gd O Sm O O O Sm", "tags": "0001110101000000110010010001101100011110110111111000000001011011000101102221221221121121121221121121222211112222121212121211112221221111111122221111111111", "positions_angstrom": [[7.484, 8.54, 6.271], [7.099, 0.85, 6.26], [1.597, 6.34, 5.929], [5.418, 0.169, 12.029], [5.518, 4.022, 12.181], [0.214, 8.931, 11.562], [4.735, 9.194, 8.938], [1.868, 8.901, 11.693], [6.748, 2.186, 5.394], [8.23, 10.154, 11.592], [2.865, 2.581, 6.396], [6.34, 3.605, 7.504], [8.898, 7.745, 6.318], [1.711, 3.65, 5.96], [1.023, 4.974, 6.571], [5.766, 0.5, 7.16], [4.231, 6.146, 11.334], [7.449, 3.483, 13.947], [5.43, 6.338, 6.035], [4.28, 2.982, 5.756], [7.194, 2.044, 11.655], [6.027, 9.98, 8.41], [9.657, 0.68, 8.09], [7.934, 4.655, 11.702], [5.428, 6.012, 7.65], [2.886, 7.628, 7.886], [1.308, 4.886, 8.173], [5.004, 4.821, 10.842], [1.888, 6.247, 10.272], [9.919, 5.189, 6.379], [6.622, 0.312, 9.668], [9.948, 3.15, 11.47], [6.574, 5.019, 8.287], [10.076, 2.051, 8.884], [5.82, 3.424, 5.963], [1.656, 2.877, 10.211], [6.845, 0.509, 11.256], [3.701, 1.822, 13.202], [2.624, 6.128, 11.73], [6.456, 7.503, 5.605], [3.716, 1.356, 10.423], [9.906, 5.05, 13.283], [7.07, 8.876, 7.82], [2.271, 4.852, 12.618], [7.046, 3.489, 12.365], [6.277, 5.025, 9.857], [9.545, 4.687, 11.727], [3.853, 0.797, 11.95], [9.725, 10.056, 10.891], [3.097, 2.569, 7.996], [2.08, 8.963, 5.8], [1.762, 10.338, 6.63], [2.645, 7.499, 6.281], [8.332, 1.097, 7.28], [2.472, 10.2, 8.074], [7.482, 9.965, 5.46], [10.321, 6.966, 8.33], [2.461, 8.791, 10.211], [4.007, 6.961, 5.592], [0.66, 5.908, 9.305], [2.695, 10.173, 12.302], [2.395, 1.121, 5.876], [9.502, 10.028, 9.261], [4.005, 3.914, 9.985], [0.201, 0.15, 6.96], [9.241, 6.435, 7.208], [7.943, 5.784, 7.9], [0.203, 2.252, 10.383], [3.154, 8.936, 8.808], [0.184, 0.835, 11.139], [3.121, 2.646, 9.603], [5.884, 4.93, 5.307], [5.658, 4.133, 20.676], [5.661, 7.634, 20.67], [8.186, 0.64, 20.87], [2.406, 7.528, 18.171], [8.183, 7.638, 20.867], [4.402, 0.633, 22.254], [6.416, 7.486, 17.831], [9.652, 4.136, 22.265], [2.932, 7.63, 20.86], [2.281, 9.362, 19.034], [9.646, 5.457, 18.605], [0.411, 0.646, 20.672], [5.767, 4.241, 17.686], [9.25, 9.478, 19.34], [4.403, 4.131, 22.259], [9.354, 7.545, 18.909], [2.389, 0.667, 18.186], [5.692, 2.385, 22.633], [4.195, 5.407, 14.653], [0.407, 4.134, 20.682], [9.652, 7.636, 22.254], [9.406, 3.875, 14.885], [7.986, 4.166, 18.375], [3.252, 2.379, 22.688], [10.161, 2.08, 14.936], [7.368, 2.202, 19.03], [0.443, 9.388, 22.616], [4.347, 7.653, 17.588], [1.82, 9.384, 21.149], [0.41, 7.632, 20.672], [2.936, 0.636, 20.863], [3.253, 9.381, 22.674], [8.319, 0.592, 17.219], [6.27, 0.541, 18.103], [9.334, 0.913, 18.978], [9.735, 2.929, 18.354], [8.502, 5.891, 22.687], [9.655, 0.637, 22.257], [5.662, 0.644, 20.674], [1.816, 2.384, 21.162], [4.274, 8.829, 14.47], [5.691, 9.384, 22.621], [8.081, 4.196, 16.393], [7.068, 5.886, 21.159], [9.904, 0.41, 15.986], [8.183, 4.137, 20.879], [2.412, 4.003, 16.753], [3.253, 5.886, 22.685], [4.057, 3.279, 17.626], [7.07, 9.388, 21.157], [2.004, 2.573, 18.911], [4.387, 1.413, 18.286], [4.156, 7.247, 15.471], [0.387, 0.548, 17.707], [4.4, 7.631, 22.249], [1.815, 5.881, 21.161], [8.504, 9.387, 22.685], [0.786, 4.252, 18.081], [0.442, 5.888, 22.633], [7.068, 2.387, 21.164], [6.596, 9.268, 18.895], [1.946, 5.762, 18.988], [5.827, 10.474, 16.369], [2.232, 7.536, 12.506], [4.565, 2.825, 15.732], [7.212, 6.063, 19.024], [8.352, 7.689, 17.197], [0.441, 7.839, 17.783], [8.504, 2.386, 22.693], [5.691, 5.885, 22.626], [0.444, 2.383, 22.636], [2.932, 4.132, 20.876], [2.885, 3.752, 14.371], [10.029, 5.476, 10.408], [6.106, 6.709, 15.992], [10.495, 7.273, 15.788], [2.22, 7.217, 16.156], [4.281, 0.383, 14.991], [0.117, 4.927, 16.072], [2.601, 0.557, 16.29], [10.136, 9.252, 15.096], [6.066, 4.517, 15.466]]}, "structure_after_r2SCAN": {"cell_angstrom": [10.5, 10.5, 28.0], "elements": "Si Si O O O O O Si O O Si O O O Si O O O Si O O Si Si O O O O Si O O O O Si O Si O Si O Si O O O O O Si O Si Si Si O O Si Si O O O O O O Si O O O O O Si O Si Si O Si O O O O Hf O Hf Hf Hf O O O O O O Hf Hf Hf O O O Hf Hf Hf O O O O O Hf O O O O Hf Hf O O Hf O Hf O O O Hf Hf O O O Hf Hf O O Hf O Hf Hf O Hf O Hf O O O O O O O O O O O O Gd O O Gd O Sm O O O Sm", "tags": "0001110101000000110010010001101100011110110111111000000001011011000101102221221221121121121221121121222211112222121212121211112221221111111122221111111111", "positions_angstrom": [[7.484, 8.54, 6.271], [7.099, 0.85, 6.26], [1.597, 6.34, 5.929], [5.515, 0.286, 11.995], [5.743, 3.819, 12.104], [0.263, 8.954, 11.513], [4.735, 9.194, 8.938], [1.901, 8.9, 11.69], [6.748, 2.186, 5.394], [8.24, 10.077, 11.584], [2.865, 2.581, 6.396], [6.34, 3.605, 7.504], [8.898, 7.745, 6.318], [1.711, 3.65, 5.96], [1.023, 4.974, 6.571], [5.766, 0.5, 7.16], [4.296, 6.01, 11.45], [7.934, 3.082, 13.576], [5.43, 6.338, 6.035], [4.28, 2.982, 5.756], [7.441, 2.039, 11.239], [6.027, 9.98, 8.41], [9.657, 0.68, 8.09], [8.033, 4.736, 11.602], [5.428, 6.012, 7.65], [2.886, 7.628, 7.886], [1.308, 4.886, 8.173], [5.081, 4.709, 10.9], [2.015, 6.174, 10.253], [9.919, 5.189, 6.379], [6.67, 0.268, 9.622], [10.086, 3.285, 11.498], [6.574, 5.019, 8.287], [10.076, 2.051, 8.884], [5.82, 3.424, 5.963], [1.685, 2.809, 10.204], [6.937, 0.502, 11.174], [3.71, 1.861, 13.016], [2.677, 6.078, 11.752], [6.456, 7.503, 5.605], [3.736, 1.239, 10.275], [9.988, 5.212, 13.264], [7.07, 8.876, 7.82], [2.21, 4.955, 12.786], [7.314, 3.384, 12.112], [6.279, 4.997, 9.848], [9.636, 4.834, 11.722], [3.891, 0.816, 11.834], [9.734, 10.052, 10.887], [3.097, 2.569, 7.996], [2.08, 8.963, 5.8], [1.762, 10.338, 6.63], [2.645, 7.499, 6.281], [8.332, 1.097, 7.28], [2.472, 10.2, 8.074], [7.482, 9.965, 5.46], [10.321, 6.966, 8.33], [2.466, 8.732, 10.203], [4.007, 6.961, 5.592], [0.736, 5.953, 9.293], [2.82, 10.122, 12.252], [2.395, 1.121, 5.876], [9.526, 10.03, 9.258], [4.032, 3.828, 10.071], [0.201, 0.15, 6.96], [9.241, 6.435, 7.208], [7.943, 5.784, 7.9], [0.198, 2.277, 10.391], [3.154, 8.936, 8.808], [0.09, 0.889, 11.186], [3.144, 2.601, 9.588], [5.884, 4.93, 5.307], [6.253, 3.68, 20.174], [6.255, 7.18, 20.167], [8.781, 0.186, 20.368], [2.87, 7.091, 17.601], [8.778, 7.184, 20.365], [4.997, 0.18, 21.751], [6.887, 7.054, 17.592], [10.246, 3.682, 21.763], [3.527, 7.177, 20.358], [2.734, 8.874, 18.532], [10.202, 5.022, 18.122], [1.006, 0.193, 20.17], [6.42, 3.645, 17.366], [9.907, 9.02, 18.863], [4.998, 3.678, 21.757], [10.003, 7.142, 18.298], [2.955, 0.169, 17.73], [6.286, 1.932, 22.131], [4.679, 5.07, 14.328], [1.002, 3.68, 20.18], [10.247, 7.183, 21.752], [9.915, 3.448, 14.508], [8.57, 3.698, 17.98], [3.847, 1.926, 22.186], [10.662, 1.648, 14.527], [7.954, 1.716, 18.546], [1.038, 8.934, 22.114], [4.836, 7.385, 17.162], [2.415, 8.93, 20.647], [1.004, 7.179, 20.17], [3.531, 0.183, 20.361], [3.848, 8.928, 22.172], [8.97, 0.131, 16.708], [6.865, 0.122, 17.589], [9.896, 0.446, 18.482], [10.323, 2.479, 17.987], [9.097, 5.438, 22.185], [10.25, 0.184, 21.755], [6.257, 0.19, 20.172], [2.411, 1.93, 20.66], [4.831, 8.438, 13.968], [6.286, 8.931, 22.119], [8.706, 3.731, 16.005], [7.663, 5.432, 20.656], [10.6, -0.057, 15.516], [8.778, 3.683, 20.377], [3.129, 3.866, 16.685], [3.848, 5.433, 22.183], [4.63, 2.848, 17.454], [7.665, 8.934, 20.655], [2.622, 2.09, 18.459], [4.939, 0.885, 17.802], [4.824, 6.91, 15.075], [0.982, 0.186, 17.278], [4.995, 7.177, 21.746], [2.41, 5.427, 20.659], [9.099, 8.933, 22.183], [1.331, 3.831, 17.757], [1.037, 5.435, 22.131], [7.662, 1.934, 20.662], [7.144, 8.911, 18.476], [2.42, 5.432, 18.573], [6.456, 10.113, 15.838], [2.208, 7.506, 12.494], [4.924, 2.438, 15.509], [7.724, 5.523, 18.585], [8.689, 7.391, 16.9], [0.952, 7.328, 16.982], [9.099, 1.932, 22.19], [6.286, 5.431, 22.123], [1.038, 1.93, 22.134], [3.527, 3.679, 20.374], [3.138, 3.598, 14.394], [10.12, 5.627, 10.428], [6.632, 6.246, 15.738], [11.364, 6.775, 14.755], [2.879, 6.729, 15.588], [4.806, 0.042, 14.537], [0.88, 4.27, 15.564], [3.046, -0.052, 15.834], [10.844, 8.834, 14.519], [6.526, 4.059, 15.139]]}, "notes_on_the_results": {"known_limit": "Where our DFT code holds a lanthanide's 4f shell in the core, it uses pslibrary's PAW files with an added f projector. That projector was set by agreement with VASP, so a repeat in VASP isn't wholly independent. "}, "run_times": ["melt and quench of 2 cells with the learned potential PET-MAD, 64 runs (154 atoms): 2,703 to 4,880 s each on 4 vCPUs (AMD EPYC).", "r²SCAN relaxation in VASP, 128 runs (154 atoms): 825 to 3,685 s each on 16 vCPUs (AMD EPYC, Intel Xeon).", "HSE06 single point in VASP, 4 runs (154 atoms): 1,452 to 1,565 s each on 16 vCPUs (AMD EPYC)."]}